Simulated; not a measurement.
{"formula": "CaPd3Ti4O12", "space_group": "Im-3", "property": "electric field gradients and quadrupole couplings", "method": {"name": "r²SCAN", "program": "dft", "known_error": "In our tests on 74 crystals, 83 quadrupole couplings of various elements lay typically 10% from the measured ones, and within 25% four times in five, though small ones can be far off."}, "notes": ["The gradients are for atoms at rest. Vzz is the tensor's principal value of largest size. A coupling is the size of eQVzz/h, for the isotope's tabulated quadrupole moment Q (Stone, IAEA, INDC(NDS)-0833, 2021).", "The remaining notes are on the crystal's structure and ground state.", "The measured crystal that matches it was made under high pressure, and may be only metastable at normal pressure."], "caution": "The crystal's structure or ground state is in some doubt; see the notes after the results.", "structure": {"cell": {"a": 7.494}, "sites": [["Ca", "2a", 0, 0, 0], ["Pd", "6b", 0, 0.5, 0.5], ["Ti", "8c", 0.25, 0.25, 0.25], ["O", "24g", 0, 0.179, 0.2947]], "relaxed_in": "r²SCAN", "starting_structure": "a measured one from the Crystallography Open Database"}, "values": {"sites": {"Ca": {"Vzz_1e21_V_per_m2": 0.0}, "Pd": {"Vzz_1e21_V_per_m2": null}, "Ti": {"Vzz_1e21_V_per_m2": -2.15, "asymmetry": 0.0, "Vzz_axis": "along ⟨111⟩", "isotope": "49Ti", "quadrupole_coupling_size_MHz": 12.9, "highest_NQR_line_MHz": 2.75}, "O": {"Vzz_1e21_V_per_m2": 5.69, "asymmetry": 0.79, "isotope": "17O", "quadrupole_coupling_size_MHz": 3.52, "highest_NQR_line_MHz": 0.965}}}, "ground_state": {"method": "r²SCAN", "program": "dft", "energy_above_hull_meV_per_atom": 80, "magnetic_order": "none"}, "notes_on_the_results": {"notes": ["In 10²¹ V/m², Vzz comes out as −22.0 (asymmetry 0.02) at Pd. That isn't given as a value, since it's what is left of large parts that cancel, on which our codes have disagreed.", "Among the atoms of Ti, Vzz lies along 4 different directions.", "The remaining notes are on the crystal's structure and ground state.", "In our tests on compounds of Rh, Ir, Pd, Pt or Au with oxygen or a halogen, so narrow a gap in r²SCAN was typically 45 to 65% narrower than HSE06's, which may itself be too wide."]}, "run_times": {"this_property": ["r²SCAN single point with electric field gradients (20 atoms, 6×6×6 k-mesh): 8 s on 4 vCPUs (AMD EPYC)."]}}